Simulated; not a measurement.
{"formula": "Cu2ScGaO4", "space_group": "P-3m1", "property": "point defect", "of": {"defect": "Sc on Cu's site"}, "method": {"name": "HSE06 supercell at one k-point, with the atoms held where r²SCAN left them after a search in PBEsol, and corrected for its size", "program": "VASP 6.6.1, with our DFT code for the band gap and the permittivities, and pydefect 0.10.1 for the correction"}, "notes": ["Charges from +2 to 0 were calculated, in a supercell of 96 atoms whose images lie 10.7 Å apart. There, at one mean-value k-point, away from Γ, VASP relaxed eleven defect structures with PBEsol, and then, with r²SCAN, the best at each charge that the defect held. A relaxation stops, often at its first step in the second functional, once it is predicted to gain under 4 meV more in the first or 8 meV in the second, and that gain is counted. One that runs out of steps may have up to 50 meV left. The size correction (after Kumagai and Oba) uses a static permittivity of 7.4 to 13.1 by axis.", "Where Sc has a partly filled d or f shell, its levels are less sure, since its structures and spins come from semilocal functionals, and a hybrid too can misplace such a shell.", "Only the nearest neighbours are listed, so longer bonds may be left out.", "The remaining notes are on the crystal's structure and ground state.", "r²SCAN binds monovalent Cu in oxides too weakly against divalent Cu and the metal, by about 0.1 eV for each Cu atom in our test against measurement. So it makes Cu₂O unstable against CuO and Cu, though the real one is stable.", "r²SCAN puts Cu's and Ag's filled d levels too high, so such a compound's gap is typically 0.8 to 1.5 eV too narrow, and can close."], "caution": "Some of these results are doubtful; see the notes after them.", "structure": {"cell": {"a": 3.092, "c": 11.411}, "sites": [["Cu", "2d", "1/3", "2/3", 0.2538], ["Sc", "1a", 0, 0, 0], ["Ga", "1b", 0, 0, 0.5], ["O", "2d", "1/3", "2/3", 0.0937], ["O", "2d", "1/3", "2/3", 0.4154]], "relaxed_in": "r²SCAN", "starting_structure": "a calculated one from the Open Quantum Materials Database"}, "values": {"host_band_gap_eV": 2.52, "stable_charges": [2, 1, 0], "further_charges_may_be_stable": true, "transition_levels": [{"charges": "+2/+1", "above_valence_band_eV": 1.81, "below_conduction_band_eV": 0.71}, {"charges": "+1/0", "above_valence_band_eV": null, "below_conduction_band_eV": null}]}, "ground_state": {"method": "r²SCAN", "program": "our DFT code", "energy_above_hull_meV_per_atom": 38, "magnetic_order": "none"}, "notes_on_the_results": {"notes": ["VASP then ran HSE06 on three of the defect's structures and on the perfect cell, with the atoms held. Those are the states that were stable in r²SCAN or might become so, with any other spin that lay lowest in PBEsol but that neither of the two could hold, and the hybrid hasn't tested any other charge. The valence-band top is the perfect cell's highest level, moved by r²SCAN's step from its k-point to the true top, and the gap of 2.5 eV is HSE06's by our DFT code.", "As the Fermi level rises through the gap, the defect's charge goes from +2 to +1, then 0. (+2/+1) lies 1.81 eV above the valence-band top and 0.71 eV below the conduction-band bottom. (+1/0) isn't settled: at a charge of 0, a further electron may well be held like the one before it, but this method can't show by how much. It isn't known whether the defect can turn negative.", "Counting from the valence-band top, the study from r²SCAN's energies, in the same gap, has (+2/+1) at 1.87 eV; (+1/0) not settled. That study's energy at a charge of +1 isn't plain r²SCAN's, whose self-interaction tends to spread a carrier. The trapped electron's energy is taken from its orbital, as calculated in the same structure without that carrier.", "At a charge of +2, it has 2 O at 1.94 to 2.04 Å, where Cu had 2 O at 1.84 Å, and lies 1.1 Å off the site. At a charge of +1, with one unpaired electron and 59% of the atoms' spin on one Sc, it has 2 O at 1.97 to 2.02 Å, where Cu had 2 O at 1.84 Å, and lies 0.9 Å off the site.", "With self-interaction taken out, the study in r²SCAN traps an electron 0.65 eV from the conduction-band bottom, at a charge of +1. Methods can differ by half an eV or more on such a carrier, even on one structure.", "HSE06 often makes so wide a gap too narrow, by a few tenths of an eV or, in the widest, by over 2 eV, so levels may lie further from one edge or both than is given, and one just inside the true gap may be missed."], "on_the_method": {"known_error": "This sort of defect wasn't checked systematically, but donors' levels deeper than 0.1 eV were 0.3 eV from measured ones on average, and anion vacancies' 0.5 eV."}}, "run_times": {"this_property": ["Our DFT code, r²SCAN single point (8 atoms, 144 k-points): 5 s on 4 vCPUs (AMD EPYC).", "Our DFT code, HSE06 single point with band energies (8 atoms, 225 k-points, bands at 3 k-points): 69 s on 16 vCPUs (AMD EPYC).", "Our DFT code, r²SCAN single point with band energies (8 atoms, 225 k-points, bands at 4 k-points): 9 s on 4 vCPUs (AMD EPYC).", "Our DFT code, r²SCAN DFPT Γ-point phonons, permittivity and Born charges with their ground state (8 atoms, 225 k-points, further k-points of its own for the field's response): 17 s on 16 vCPUs (AMD EPYC).", "pydefect, finite-size charge corrections, 15 runs: 2 to 5 s each on 4 vCPUs, summing to 38 s.", "Its runs, timed or not, include those on the perfect crystal, and the semilocal search for the defect's structures."]}}